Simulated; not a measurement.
{"formula": "Mn5Si3O12", "space_group": "I4_1/a", "property": "relaxed structure and ground state", "method": {"name": "r²SCAN+D4", "program": "dft", "in_general": "The crystal is relaxed with density functional theory in a plane-wave PAW code, using r²SCAN+D4, with spin. That is r²SCAN, a meta-GGA functional, with the D4 correction for dispersion forces. DFT starts from a learned potential's guess (PET-MAD or PET-OMat) where that lies near the starting structure, and from the starting structure too where the guess goes far. A few collinear magnetic orders are tried wherever a moment survives, and the relaxation keeps the starting symmetry unless such an order lowers it. All this is at 0 K, for perfectly ordered crystals, without zero-point energy, spin–orbit coupling or a Hubbard U. D4 adds an attraction between pairs of atoms, whose strength goes by their elements, their numbers of neighbours and their estimated charges, and a term for triples. For many elements the pairs' strength can change abruptly with the number of neighbours, which put steps of up to 40 meV per atom in the energies of their measured crystals as we scaled the cells. Such steps turned up with Be, Na, Mg, K, Ca, Cr, Mn, Fe, Co, Ni, Rb, Sr, Tc, Ru, Pd, In, Sn, Cs, Ba, Eu, Re, Os, Tl and Pb, though seldom with some of them. Smaller ones, of up to about 7 meV per atom, also turned up with some of the other elements, most often Mo and W."}, "notes": ["The dispersion term of r²SCAN+D4 can change abruptly with an atom's number of neighbours. As we scaled measured crystals' cells, this put steps of up to 36 meV per atom in the energies of some with Mn. We didn't check this crystal or its elements' references for such a step. One could make its cell and energy wrong."], "caution": "Some of these results are doubtful; see the notes after them.", "values": {"volume_Å3_per_atom": 10.21, "density_g_per_cm3": 4.48, "formation_energy_eV_per_atom": -2.495, "band_gap_eV": 0.98, "least_direct_gap_eV": 0.98, "magnetic_order": "ferromagnetic", "net_spin_moment_μB_per_formula_unit": 23.0, "largest_atomic_spin_moment_μB": 4.36}, "structure": {"origin_choice": 2, "cell": {"a": 11.747, "c": 11.834}, "sites": [["Mn", "8c", 0, 0, 0], ["Mn", "8d", 0, 0, 0.5], ["Mn", "8e", 0, 0.25, 0.3721], ["Mn", "16f", 0.1261, 0.002, 0.7514], ["Si", "4a", 0, 0.25, 0.125], ["Si", "4b", 0, 0.25, 0.625], ["Si", "16f", 0.1244, 0.4956, 0.7598], ["O", "16f", 0.0349, 0.0507, 0.33], ["O", "16f", 0.0356, 0.4417, 0.8535], ["O", "16f", 0.0466, 0.1524, 0.0385], ["O", "16f", 0.0535, 0.343, 0.5352], ["O", "16f", 0.1479, 0.0412, 0.5451], ["O", "16f", 0.168, 0.4685, 0.0631]], "relaxed_in": "r²SCAN+D4", "starting_structure": "a measured one from the Crystallography Open Database", "before_relaxation": {"space_group": "Ia-3d", "cell": {"a": 11.801}, "sites": [["Mn", "16a", 0, 0, 0], ["Mn", "24c", 0.125, 0, 0.25], ["Si", "24d", 0.375, 0, 0.25], ["O", "96h", 0.0362, 0.0516, 0.6569]]}}, "measured": ["Measured at 298 K, in space group Ia-3d: a = 11.801 Å (Arlt et al., Physics and Chemistry of Minerals, 1998; COD 9006585). That crystal was made under high pressure. The relaxed volume is 0.6% smaller. The relaxed crystal is less symmetric than the measured one: its cell's shape differs by strains of up to 0.5%, and its atoms are displaced by up to 0.20 Å."], "notes_on_the_results": {"notes": ["Relaxed Mn₅Si₃O₁₂: space group I4_1/a, 80 atoms in the primitive cell, 10.21 Å³ per atom, 4.48 g/cm³", "The crystal began in space group Ia-3d with 80 atoms in the primitive cell, and lost some of that symmetry.", "Neighbours: Mn1 and Mn2 have 6 O at 1.88 to 2.14 Å [MnO₆ octahedron, uneven bonds, angles 87 to 93°]. Mn3 and Mn4 have 8 O at 2.21 to 2.50 Å. Si1, Si2 and Si3 have 4 O at 1.63 to 1.65 Å [SiO₄ tetrahedron, angles 100 to 116°]. O1 and O6 have 1 Si at 1.63 Å and 3 Mn at 2.14 to 2.43 Å. O2, O3, O4 and O5 have 1 Si at 1.63 to 1.65 Å and 3 Mn (1 at 1.88 to 1.99 and 2 at 2.29 to 2.50 Å). The shortest Mn–Si distance is 2.92 Å, Mn–Mn 3.26 Å and Si–Si 3.60 Å.", "Formation energy: −2.495 eV per atom, from antiferromagnetic δ-Mn (space group Im-3m, not its usual form), Si (space group Fd-3m) and O₂ molecules.", "Magnetism: undecided, since an order that lay near or below parallel spins in rougher runs has no final run on this structure. The results here are for the lowest that has one, which is ferromagnetic, with a net moment of 23.00 μB per formula unit (μ₀M = 1.313 T). The moments within atomic spheres, whose radii are about 0.4 of each atom's shortest bond and so grow with it, are Mn2 3.28, Mn1 3.30, Mn4 4.29, Mn3 4.36, O6 0.10, O4 0.06, O5 0.04, O3 0.05, O2 0.05, O1 0.09 μB.", "This is the lowest state found from 79 collinear starts. On the structure to which parallel spins first relaxed, rougher runs with fewer k-points give the states these energies in meV per Mn, by the share of Mn–Mn pairs that are opposed: 1/4 at 3.29 Å, half at 3.60 Å and 7/12 at 5.30 Å, −3.4; 1/3 at 3.29 Å, 2/3 at 3.60 Å and 2/3 at 5.30 Å, −3.1; 1/3 at 3.29 Å, 7/12 at 3.60 Å and half at 5.30 Å, −2.8; 1/4 at 3.29 Å, half at 3.60 Å and 3/4 at 5.30 Å, −2.7; parallel, 0; all at 3.29 Å, none at 3.60 Å and all at 5.30 Å, +7.3. With each relaxed and with the full k-points, the best other state (half at 3.29 Å, 2/3 at 3.60 Å and half at 5.30 Å) lies 2.0 meV per Mn higher. The list leaves out further states, from −2.7 up. In the list, the states at 0 and +7.3 are metals.", "Parallel spins gain 90 meV per Mn by a distortion that changes the crystal's symmetry, to which an opposed order led.", "Another order, which lay 3.4 meV per Mn below parallel spins in the rougher runs, has no final run on this state's structure. So their lead may be smaller, and none is counted.", "Band gap (r²SCAN+D4): 0.98 eV, direct, at Γ. Both edges belong to the majority spin."], "on_the_method": {"caveats": ["Another order, which lay 3.4 meV per Mn below parallel spins in the rougher runs, has no final run on this state's structure. So their lead may be smaller, and none is counted."]}}, "run_times": {"this_calculation": ["The learned potential PET-OMat, first guess at the structure, which DFT may not use (80 atoms): 8 s on 4 vCPUs (Intel Xeon).", "r²SCAN+D4 single point, 93 runs (spin-polarised): from 11 s to 11 min (both of those: 80 atoms, 3×3×3 k-mesh, light settings) on 16 vCPUs, summing to 2.9 h.", "r²SCAN+D4 relaxation, 10 runs (spin-polarised): from 60 s (80 atoms, 4×4×4 k-mesh, 6 steps) to 20 min (160 atoms, 16 k-points, 12 steps) on 16 vCPUs, summing to 70 min.", "r²SCAN+D4 single point with band energies, 2 runs (80 atoms, 4×4×4 k-mesh, spin-polarised): 35 s (bands at 3 k-points) and 2.0 min (bands at 44 k-points) on 16 vCPUs (AMD EPYC).", "Together these used 66 vCPU-hours."]}}